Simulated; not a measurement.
{"formula": "ScHSe", "space_group": "P-6m2", "property": "effective masses", "method": {"name": "r²SCAN without spin–orbit coupling or phonons, as the bare bands' conductivity masses, averaged over each edge's carriers at 300 K", "program": "The DFT code and BoltzTraP2 26.3.1", "known_error": "In our tests against HSE06 with spin–orbit coupling, r²SCAN's mean masses were 8% off for the electrons of 12 semiconductors and 13% off for the holes of nine, which were mostly too light."}, "notes": ["A carrier's mass is the harmonic mean over directions.", "The distance to the next band is the least at one k-point, among the states within 0.1 eV of the edge."], "structure": {"cell": {"a": 3.606, "c": 3.702}, "sites": [["Sc", "1a", 0, 0, 0], ["H", "1c", "1/3", "2/3", 0], ["Se", "1f", "2/3", "1/3", 0.5]], "relaxed_in": "r²SCAN", "starting_structure": "a calculated one, made by putting other elements into a structure from the Materials Project or the Crystallography Open Database and relaxing it with the learned potential PET-OMat"}, "values": {"electron_mass_mₑ": 0.9, "electron_masses_by_direction_mₑ": {"in the ab plane": 0.69, "along c": 2.3}, "electron_density_of_states_mass_mₑ": 1.6, "effective_density_of_conduction_states_at_300_K_per_cm3": 5.1e+19, "conduction_bottom_at": "A", "distance_to_the_next_conduction_band_eV": 0.0, "hole_mass_mₑ": 0.16, "hole_masses_by_direction_mₑ": {"in the ab plane": 0.11, "along c": 0.86}, "hole_density_of_states_mass_mₑ": 0.21, "effective_density_of_valence_states_at_300_K_per_cm3": 2.5e+18, "valence_top_at": "A", "distance_to_the_next_valence_band_eV": 1.27}, "ground_state": {"method": "r²SCAN", "program": "dft", "energy_above_hull_meV_per_atom": 0, "magnetic_order": "none"}, "notes_on_the_results": {"notes": ["Two bands meet at the conduction bottom, to within 5 meV.", "The remaining notes are on the crystal's structure and ground state.", "At its size, the gap in r²SCAN is typically 20 to 40% too narrow, by our tests, and can be under half the real one."]}, "run_times": {"this_property": ["r²SCAN single point with band energies, 6 runs (3 atoms, 294 k-points): from 3 s (bands at 53 k-points) to 5 s (bands at 320 k-points) on 4 vCPUs (AMD EPYC), summing to 24 s.", "BoltzTraP2, band interpolation and Boltzmann transport (3 atoms, 3 bands, 410 irreducible k-points): 51 s on 4 vCPUs (Intel Xeon).", "Together these used 5.0 vCPU-minutes."]}}